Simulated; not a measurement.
{"formula": "K4Y3NpSe8", "space_group": "R-3m", "property": "effective masses", "method": {"name": "r²SCAN+rVV10 without spin–orbit coupling or phonons, as the bare bands' conductivity masses, averaged over each edge's carriers at 300 K", "program": "The DFT code and BoltzTraP2 26.3.1"}, "notes": ["A carrier's mass is the harmonic mean over directions.", "The distance to the next band is the least at one k-point, among the states within 0.1 eV of the edge.", "The masses are averaged over magnetic domains.", "The moments are held in their order, which a real crystal may have lost at 300 K. Another order, even of nearly the same energy, can halve or double a heavy mass.", "The calculated cell is nearly 8 copies of a smaller one. That folds the bands, so the next band can be the same one, brought from another wavevector.", "In reality an actinide's 5f bands are much changed by spin–orbit coupling and by correlation, which are left out, so the figures for any edge that is made of them are only a rough guide.", "The remaining notes are on the crystal's structure and ground state.", "A partly filled 5f shell has several states in r²SCAN, and a calculation can end in one that is up to 0.1 eV per atom above the lowest, with another gap and another ranking of the magnetic orders.", "The ground state's moments on neptunium are the spins alone, without the orbital moments that spin–orbit coupling brings. The real moments on neptunium, and their order, may be quite different, or they may vanish.", "r²SCAN puts the filled 5f levels of neptunium too high and the empty ones too low, so the real gap may be much wider than r²SCAN's.", "With spin–orbit coupling a gap in r²SCAN+rVV10 is usually too narrow, so it needn't be nearer the real one than the gap without.", "r²SCAN+rVV10 can choose the wrong magnetic order, or give one to a crystal that really has none."], "caution": "Some of these results are doubtful; see the notes after them.", "values": {"electron_mass_mₑ": 0.6, "electron_masses_by_direction_mₑ": {"in the ab plane": 0.54, "along c": 0.78}, "electron_density_of_states_mass_mₑ": 1.2, "effective_density_of_conduction_states_at_300_K_per_cm3": 3.3e+19, "distance_to_the_next_conduction_band_of_its_spin_eV": 0.0, "hole_mass_mₑ": 3.5, "hole_masses_by_direction_mₑ": {"in the ab plane": 2.4, "along c": 47}, "hole_density_of_states_mass_mₑ": 6.8, "effective_density_of_valence_states_at_300_K_per_cm3": 4.4e+20, "distance_to_the_next_valence_band_of_its_spin_eV": 0.0}, "structure": {"cell": {"a": 8.422, "c": 22.664}, "sites": [["K", "3a", 0, 0, 0], ["K", "9e", 0.5, 0, 0], ["Y", "9d", 0.5, 0, 0.5], ["Np", "3b", 0, 0, 0.5], ["Se", "6c", 0, 0, 0.2359], ["Se", "18h", 0.1637, 0.8363, 0.0968]], "relaxed_in": "r²SCAN+rVV10", "starting_structure": "a calculated one from the Alexandria database"}, "ground_state": {"method": "r²SCAN+rVV10", "program": "dft", "energy_above_hull_meV_per_atom": 2, "magnetic_order": "antiferromagnetic"}, "notes_on_the_results": {"notes": ["The gap of these bands, 1.16 eV, is well under HSE06's, 2.06, so their edges may be other states than the real ones, or have other shapes.", "The remaining notes are on the crystal's structure and ground state.", "The ground state's band edges weren't searched for again with spin–orbit coupling, so its gap with that may be too wide."], "on_the_method": {"known_error": "We have no test on magnets or on bands as narrow as its holes', whose masses depend strongly on the functional, and whose real carriers often hop as small polarons."}}, "run_times": {"this_property": ["r²SCAN+rVV10 single point with band energies, 6 runs (32 atoms, 64 k-points, spin-polarised): from 24 min (bands at 21 k-points) to 44 min (bands at 251 k-points) on 16 vCPUs (Intel Xeon), summing to 2.8 h.", "BoltzTraP2, band interpolation and Boltzmann transport (32 atoms, 20 bands, 661 irreducible k-points): 14 s on 4 vCPUs (AMD EPYC).", "Together these used 45 vCPU-hours."]}}